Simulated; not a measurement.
{"formula": "Dy5Ir4Si10", "space_group": "P4/mbm", "property": "plasma frequency and Fermi velocity", "method": {"name": "r²SCAN", "program": "Our DFT code and BoltzTraP2 26.3.1", "known_error": "In our tests on 28 metals, its plasma frequencies missed the measured ones by 13% in the median and were mostly too high, most of all in the magnets Fe and FeSn, at 1.7 and 2.6 times the measured."}, "notes": ["BoltzTraP2 interpolated the bands from 105 irreducible k-points. The sums over the Fermi surface are at 300 K, without spin–orbit coupling. The plasma frequency is Drude's, unscreened. All electrons are taken to have one mean free path λ, which isn't calculated. Correlations that make electrons heavier are left out.", "The remaining notes are on the crystal's structure and ground state.", "Dy is calculated as trivalent, with its 4f electrons held in the core, so their moment and levels are left out. Its PAW file is pslibrary's, regenerated with an added f projector that was set by agreement with VASP.", "The ground state's values with spin–orbit coupling are our DFT code's without it, plus the changes that VASP finds in r²SCAN, since our DFT code can't add it with our PAW files that hold 4f electrons in the core."], "values": {"plasma_frequency_eV": 2.92, "rms_fermi_velocity_1e5_m_per_s": 4.09, "resistivity_times_mean_free_path_1e-16_ohm_m2": 25.2, "lowest_plasma_frequency_eV": 2.07, "highest_plasma_frequency_eV": 4.12, "resistivity_times_mean_free_path_along_best_axis_1e-16_ohm_m2": 13.4, "resistivity_times_mean_free_path_along_worst_axis_1e-16_ohm_m2": 44.9}, "structure": {"cell": {"a": 12.591, "c": 4.254}, "sites": [["Dy", "2a", 0, 0, 0], ["Dy", "4h", 0.1144, 0.6144, 0.5], ["Dy", "4h", 0.3248, 0.8248, 0.5], ["Ir", "8i", 0.0201, 0.2445, 0], ["Si", "4g", 0.4334, 0.9334, 0], ["Si", "8i", 0.1638, 0.7985, 0], ["Si", "8j", 0.0017, 0.1576, 0.5]], "relaxed_in": "r²SCAN", "starting_structure": "a calculated one from the Materials Project"}, "ground_state": {"method": "r²SCAN", "program": "our DFT code", "energy_above_hull_meV_per_atom": 30, "magnetic_order_without_4f_moments": "none"}, "notes_on_the_results": {"notes": ["The plasma frequency is 2.07 eV in the ab plane and 4.12 along c, with a root mean square of 2.92. On their own k-mesh, these sums have 0.35 states per eV and atom at the Fermi level.", "The resistivity times λ is 44.9 × 10⁻¹⁶ Ω m² in the ab plane and 13.4 along c, with a harmonic mean of 25.2."]}, "run_times": {"this_property": ["Our DFT code, r²SCAN single point with band energies, 5 runs (38 atoms, 80 k-points): from 27 s (bands at 21 k-points) to 1.8 min (bands at 320 k-points) on 16 vCPUs (AMD EPYC), summing to 5.6 min.", "BoltzTraP2, band interpolation and Boltzmann transport, 3 runs (38 atoms, 15 bands): from 3 s (105 irreducible k-points) to 5 s (50 irreducible k-points) on 4 vCPUs (Intel Xeon), summing to 13 s.", "Together these used 90 vCPU-minutes."]}}